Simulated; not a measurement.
{"formula": "TbTaO4", "space_group": "C2/c", "property": "point defect", "of": {"defect": "interstitial H"}, "method": {"name": "r²SCAN supercell at one k-point, searched from several starting structures in PBEsol, corrected for its size, and set against HSE06's band edges", "program": "VASP 6.6.1, with our DFT code for the band edges and the permittivity, and pydefect 0.10.1 for the correction", "known_error": "Hydrogen's levels were 0.07 eV from measured ones on average in eight semiconductors, though in wide gaps it came out deep where a shallow state is also seen; formation energies were 0.5 eV off for Schottky and Frenkel pairs, nearly all in halides, and a like calculation of neutral oxygen vacancies was 0.8 eV off."}, "notes": ["Charges from +1 to −1 were calculated, in a supercell of 60 atoms whose images lie 9.9 Å apart. There, at one mean-value k-point, away from Γ, VASP relaxed twelve defect structures with PBEsol, and then, with r²SCAN, the best at each charge that the defect held. A relaxation stops, often at its first step in the second functional, once it is predicted to gain under 4 meV more in the first or 8 meV in the second, and that gain is counted. One that runs out of steps may have up to 50 meV left. The size correction (after Kumagai and Oba) uses a static permittivity of 13 to 30 by axis.", "The competing phases have Tb only as trivalent, so a real phase with another valence could raise the defect's least cost.", "Only its likeliest places were calculated, so a lower one may have been missed. Only the nearest neighbours are listed, so longer bonds may be left out. In such a compound of Ta, HSE06's gap may be too wide as well as too narrow, and the levels' depths err with it. The edges' error also passes into the formation energies of charged states, and of those with a shallow or localised carrier.", "The remaining notes are on the crystal's structure and ground state.", "Tb is calculated as trivalent, with its 4f electrons held in the core, so their moment and levels are left out. Its PAW file is pslibrary's, regenerated with an added f projector that was set by agreement with VASP.", "Tb's filled 4f level can really lie above the anions' bands, and narrow the gap greatly.", "The gap in r²SCAN is usually too narrow, unless a real 4f level lies inside it.", "The ground state's values with spin–orbit coupling are our DFT code's without it, plus the changes that VASP finds in r²SCAN, since our DFT code can't add it with our PAW files that hold 4f electrons in the core."], "caution": "Some of these results are doubtful; see the notes after them.", "structure": {"cell": {"a": 7.01, "b": 10.995, "c": 5.07, "beta": 130.61}, "sites": [["Tb", "4e", 0, 0.1313, 0.25], ["Ta", "4e", 0, 0.6017, 0.25], ["O", "8f", 0.1564, 0.2905, 0.6602], ["O", "8f", 0.2421, 0.4686, 0.21]], "relaxed_in": "r²SCAN", "starting_structure": "a calculated one from the Materials Project"}, "values": {"host_band_gap_eV": 5.71, "stable_charges": [1, -1], "transition_levels": [{"charges": "+1/-1", "above_valence_band_eV": 4.03, "below_conduction_band_eV": 1.67}], "formation_energy_with_fermi_level_at_valence_band_top_eV": {"+1": -1.99, "-1": 6.07}, "formation_energy_with_fermi_level_in_mid_gap_eV": 0.86, "growth_for_these_energies": {"favours_the_defect": "most", "chemical_potentials_from_elements_at_0_K_eV": {"H": -0.71}, "in_equilibrium_with": ["H₂ gas at 1000 K and 1 bar"]}}, "ground_state": {"method": "r²SCAN", "program": "our DFT code", "energy_above_hull_meV_per_atom": 0, "magnetic_order_without_4f_moments": "none"}, "notes_on_the_results": {"notes": ["Aligned by the mean electrostatic potential, HSE06's valence-band top lies 0.71 eV below r²SCAN's, and its conduction-band bottom 0.35 eV above r²SCAN's, whose gap is 4.64 eV with the supercell's settings. These values leave out spin–orbit coupling, which narrows the ground state's gap by 0.04 eV. The 4f electrons of Tb are held in the core, so any band edge, level or trapping that they would bring is left out. Unless it is said below, a deep level stays put while those edges move, so its depth changes by that edge's shift.", "The level (+1/−1) takes more than one electron at once (negative U), and there the charge 0 lies 0.53 eV higher with its electron self-trapped (and its self-interaction taken out).", "At a charge of +1, it has 1 O at 1.02 Å. At a charge of −1, it has 1 Ta at 1.81 Å, 2 O at 2.13 to 2.15 Å and 1 Tb at 2.16 Å.", "These further numbers aren't settled. The distortion that traps the electron costs 1.02 eV, so that its light would peak at 3.54 eV.", "With the Fermi level at the valence-band top, the formation energy is 2.57 eV at a charge of 0. By these runs that charge is never stable.", "H₂ is taken as no richer than at 1000 K and 1 bar, and all else is at 0 K. Steam and hydrogen's other gaseous compounds are counted only as solids at 0 K, so in a crystal that hydrogen reduces easily the true formation energy is higher. With the Fermi level less than 1.99 eV above the valence-band top its energy is below zero, so it would form until it had pushed the Fermi level back.", "Another form of this crystal is 4 meV per atom lower, so this one may be unstable to a distortion that this supercell can't hold."]}, "run_times": {"this_property": ["Our DFT code, r²SCAN single point (12 atoms, 75 k-points): 6 s on 4 vCPUs (AMD EPYC).", "Our DFT code, HSE06 single point with band energies (12 atoms, 45 k-points, bands at 5 k-points): 50 s on 16 vCPUs (AMD EPYC).", "Our DFT code, r²SCAN single point with band energies (12 atoms, 128 k-points, bands at 4 k-points): 6 s on 4 vCPUs (AMD EPYC).", "Our DFT code, r²SCAN DFPT Γ-point phonons, permittivity and Born charges with their ground state (12 atoms, 75 k-points, 144-point k-mesh for the field's response in a reduced basis, 672-point k-mesh for the sum of the electric susceptibility): 3.7 min on 16 vCPUs (AMD EPYC).", "pydefect, finite-size charge corrections, 19 runs: 2 s each on 4 vCPUs, summing to 38 s.", "Its runs, timed or not, include those on the perfect crystal, and any on an element, but not those behind its hull of competing phases."]}}